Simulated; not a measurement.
{"material": "P-6m2 WC(10-10) on R-3m Bi(01-12)", "family": "joints between two conductors", "design": {"substrate": "Bi", "film": "WC", "fit": 1}, "method": "One abrupt interface between two stoichiometric slabs in vacuum, at 0 K, with the film strained to the substrate. Indices are on the axes of each space group's standard setting. Each crystal was relaxed beforehand in r²SCAN+rVV10 in VASP. The learned potential PET-MAD ranked its faces and endings, and with D3 chose the arrangement, and but for magnetic metals and some other magnets set the film's thinning and inner displacements and each slab's far face, which DFT holds as they are. r²SCAN+rVV10 in our DFT code (PAW, 480 eV, dipole correction) relaxed up to 6 Å on each side of the interface, and the same atoms of each slab alone, for up to three pairs of endings. The values are those of the pair with the highest work of separation less the cost of its two cuts, which is the potential's less what the bare slabs gain in DFT.", "check_against_measurements": {"summary": "The works were compared with published values for 30 pairs. The 6 pairs of solid elements, whose values rest on estimated surface energies, were 0.27 J/m² off (root mean square), but the 24 of a metal on a carbide, nitride or boride, mostly measured as liquid drops and then raised by 28% (the median by which the solid metals' calculated surface energies exceed their liquids' measured surface tensions), were 1.3 J/m² too high on average, and their differences hardly beat predicting none (1.15 against 1.26 J/m²). The work functions of 41 faces, nearly all of elements, were 0.31 eV off, and 0.11 eV too low on average. Works between other compounds, and the distance, are unchecked. About a fifth of the library was added after this comparison: most of its magnets, ordered alloys and semimetals, every crystal of over 24 atoms, and those with Pr, Nd or a noble gas.", "properties": {"work of separation": {"bar": "missed, with an error in a change of 1.18 J/m², against a bar of 0.45 and 1.44 for predicting no change", "least_change_taken_as_resolved": "1.45 J/m²"}, "contact potential": {"bar": "missed, with an error in a change of 0.41 eV, against a bar of 0.30 and 0.82 for predicting no change", "least_change_taken_as_resolved": "0.45 eV"}}}, "warnings": ["So thin a slab of Bi(01-12) tends to pair its four planes into two bilayers, and then lacks the bulk's interior.", "Nothing tests how far the two crystals would react in time, or whether this interface could be grown. Other faces, endings or oxygen contents can give very different values."], "caution": "Some of these results are doubtful; see the notes after them.", "substrate": {"formula": "Bi", "space_group": "R-3m", "lattice_lengths_A": [4.524, 4.524, 12.052], "face": "(01-12)", "cells_in_the_ending": 1, "outer_planes_before_relaxing": "Bi₂, Bi₂ at 3.4 Å", "bare_work_function_eV": 4.09}, "film": {"formula": "WC", "space_group": "P-6m2", "lattice_lengths_A": [2.905, 2.905, 2.833], "face": "(10-10)", "cells_in_the_ending": 1, "outer_planes_before_relaxing": "C, W at 0.8 Å, C at 2.5 Å", "on_the_relaxed_bare_face": "each element's outermost atom lies at a depth of 0.0 Å for C and 0.6 Å for W", "note": "The lattice lengths are the unstrained crystal's, and the bare levels the strained film's.", "bare_work_function_eV": 5.38}, "fit": "5 cells of WC(10-10) on 2 of Bi(01-12), with [2-423] along [20-2-1], in 43.4 Å² and 66 atoms; the film is strained by +4.7% and +0.6% in the plane and −1.5% along its normal", "values": {"work_of_separation_J_per_m2": 1.6, "shortest_distance_across_A": 2.29, "contact_potential_eV": 1.28}, "standard_errors": {"contact_potential_eV": 0.06}, "definitions": {"work_of_separation_J_per_m2": "The energy to part the interface into two relaxed slabs, with the film still strained.", "shortest_distance_across_A": "The shortest distance between an atom of the substrate and one of the film.", "contact_potential_eV": "The film's work function less the substrate's, on the bare faces that join.", "standard_errors": "Rough allowances for tied endings, a field in a slab, charge in r²SCAN's bands or a semimetal's gap on the k-mesh. They aren't statistical, and leave out the method's own error."}, "search": ["the learned potential PET-MAD, with D3's dispersion, relaxed 32 placings, and has a work of separation of 1.04 J/m² for this one", "Bi ends, before relaxing and in one cell of its face, in Bi₂, Bi₂ at 3.4 Å", "WC ends, before relaxing and in one cell of its face, in C, W at 0.8 Å, C at 2.5 Å"], "other_endings": [], "bonding": "shortest distance across 2.29 Å (C–Bi, the film's atom first); contacts within 1.17 times their covalent radii and 0.7 Å of both atoms' shortest: C–Bi 11.5 per nm² at 2.29–2.44 Å, W–Bi 4.6 per nm² at 3.07–3.10 Å", "structure": {"cell_A": [[4.524, 4.792, 0.0], [-4.524, 4.792, 0.0], [0.0, 0.0, 35.84]], "symbols": "Bi Bi Bi Bi Bi Bi Bi Bi Bi Bi Bi Bi Bi Bi Bi Bi W C W C W C W C W C W C W C W C W C W C W C W C W C W C W C W C W C W C W C W C W C W C W C W C W C", "substrate_atoms": 16, "positions_from_the_learned_potential_A": [[-0.01, 3.03, 6.78], [-2.27, 5.05, 6.85], [-2.27, 5.34, 9.9], [-0.01, 2.61, 9.86], [0.06, 7.69, 13.08], [-2.28, 4.99, 13.14], [-2.19, 2.68, 16.56], [3.42, 3.87, 16.25], [-0.01, 7.82, 6.78], [2.25, 5.05, 6.85], [2.25, 5.34, 9.9], [-0.01, 7.4, 9.86], [0.01, 2.97, 13.09], [2.31, 4.96, 13.23], [1.23, 1.56, 16.26], [-0.12, 5.25, 16.21], [0.03, 0.31, 29.06], [2.74, 4.14, 28.39], [-0.42, 8.45, 26.69], [3.2, 5.58, 25.85], [0.03, 0.31, 24.19], [2.75, 4.14, 23.38], [-0.42, 8.45, 21.71], [3.2, 5.58, 20.9], [0.03, 0.3, 19.23], [2.76, 4.13, 18.52], [-0.87, 7.02, 29.06], [-2.68, 6.06, 28.39], [-1.33, 5.58, 26.69], [2.29, 2.71, 25.85], [-0.87, 7.02, 24.19], [-2.68, 6.06, 23.38], [-1.32, 5.58, 21.71], [2.29, 2.7, 20.89], [-0.87, 7.01, 19.2], [-2.7, 6.06, 18.52], [-1.78, 4.14, 29.06], [0.93, 7.98, 28.39], [-2.23, 2.7, 26.69], [-3.14, 4.62, 25.85], [-1.78, 4.14, 24.19], [0.94, 7.98, 23.38], [-2.23, 2.7, 21.72], [-3.14, 4.62, 20.9], [-1.78, 4.13, 19.23], [0.96, 7.96, 18.52], [1.84, 6.06, 29.06], [0.03, 5.1, 28.39], [1.39, 4.62, 26.69], [0.48, 6.54, 25.85], [1.84, 6.06, 24.19], [0.03, 5.1, 23.38], [1.39, 4.61, 21.71], [0.48, 6.54, 20.89], [1.85, 6.05, 19.23], [0.03, 5.1, 18.5], [0.94, 3.18, 29.06], [-0.87, 2.23, 28.39], [0.48, 1.75, 26.69], [-0.42, 3.66, 25.85], [0.94, 3.18, 24.19], [-0.87, 2.23, 23.38], [0.49, 1.74, 21.71], [-0.42, 3.66, 20.89], [0.94, 3.17, 19.2], [-0.89, 2.22, 18.51]], "relaxed_positions_A": [[-0.01, 3.03, 6.78], [-2.27, 5.05, 6.85], [-2.27, 5.34, 9.9], [-0.01, 2.61, 9.86], [-0.03, 7.74, 13.1], [-2.32, 4.97, 13.07], [-2.24, 2.68, 16.66], [3.25, 4.13, 16.35], [-0.01, 7.82, 6.78], [2.25, 5.05, 6.85], [2.25, 5.34, 9.9], [-0.01, 7.4, 9.86], [-0.04, 2.98, 13.11], [2.23, 4.98, 13.12], [1.59, 1.47, 16.32], [-0.04, 4.96, 16.32], [0.04, 0.31, 29.14], [2.75, 4.15, 28.48], [-0.41, 8.46, 26.77], [3.2, 5.58, 25.93], [0.04, 0.31, 24.28], [2.76, 4.15, 23.46], [-0.41, 8.46, 21.79], [3.21, 5.58, 20.99], [0.04, 0.31, 19.32], [2.78, 4.14, 18.64], [-0.87, 7.02, 29.14], [-2.68, 6.06, 28.48], [-1.32, 5.58, 26.77], [2.3, 2.71, 25.93], [-0.87, 7.02, 24.28], [-2.67, 6.06, 23.46], [-1.31, 5.59, 21.8], [2.3, 2.71, 20.97], [-0.86, 7.02, 19.31], [-2.7, 6.08, 18.64], [-1.77, 4.14, 29.14], [0.94, 7.98, 28.48], [-2.22, 2.71, 26.77], [-3.13, 4.63, 25.93], [-1.77, 4.14, 24.28], [0.95, 7.98, 23.46], [-2.22, 2.71, 21.8], [-3.13, 4.63, 20.98], [-1.77, 4.14, 19.35], [0.99, 7.96, 18.65], [1.85, 6.06, 29.14], [0.04, 5.1, 28.48], [1.4, 4.62, 26.77], [0.49, 6.54, 25.93], [1.85, 6.06, 24.28], [0.04, 5.1, 23.46], [1.4, 4.62, 21.8], [0.49, 6.54, 20.98], [1.85, 6.06, 19.35], [0.04, 5.1, 18.6], [0.94, 3.18, 29.14], [-0.87, 2.23, 28.48], [0.49, 1.75, 26.77], [-0.41, 3.67, 25.93], [0.94, 3.19, 24.28], [-0.86, 2.23, 23.46], [0.49, 1.75, 21.79], [-0.41, 3.66, 20.98], [0.94, 3.19, 19.31], [-0.91, 2.24, 18.65]], "largest_force_eV_per_A": 0.054}, "notes_on_the_results": {"warnings": ["Bi has few states at its Fermi level, which its faces, strain or doping can therefore move, and it's calculated without spin–orbit coupling. On this k-mesh its slab shows a gap of 0.11 eV, within which that level is unsure, and the standard errors allow half of it.", "The joined cell has rearranged, moving an atom of Bi in Bi by 3.7 Å, and another search could end elsewhere."]}, "run_times": ["structure search with the learned potential PET-MAD and D3 (66 atoms): 172 s on 16 vCPUs (AMD EPYC).", "r²SCAN+rVV10 relaxation of a slab in our DFT code, 3 runs (16 to 66 atoms): 28 to 287 s each on 16 vCPUs (AMD EPYC).", "r²SCAN+rVV10 single point of a slab in our DFT code (66 atoms): 279 s on 60 vCPUs (Intel Xeon).", "r²SCAN+rVV10 single point of a slab in our DFT code, 2 runs (16 to 50 atoms): 58 to 186 s each on 16 vCPUs (AMD EPYC, Intel Xeon)."]}